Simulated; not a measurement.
{"formula": "HfMoO4", "space_group": "C2/m", "property": "phonon spectrum", "method": {"name": "harmonic phonons by finite displacements in r²SCAN+U", "program": "The DFT code for the forces and phonopy 4.13 for the dynamical matrices, with our own scripts for the force constants, their interpolation and the sums", "known_error": "In our tests of r²SCAN on magnetic insulators, mostly with a U, the highest optical frequency at Γ, without any longitudinal shift, was typically 1% from the measured one and at worst 35% (17 crystals), and the entropy, which lacks the spins' part, up to 22% too low (4). Those tests had phonopy's usual interpolation, and not this one, which hasn't been tested against measurement. It's least sure for the softest sound waves, which it can make too stiff or too soft, and so for the displacements, above all in layers, chains or molecules."}, "notes": ["The force constants are from frozen waves at 12 distinct wavevectors, on a superlattice that is at least 9 Å across.", "Its magnetic state has less symmetry than its space group, as has any distortion that comes with it, which can split modes, and where it makes two kinds of one named point, the softer is listed.", "The LO–TO splitting is from Born charges and ε∞ found by perturbation theory with PBEsol+U, on the crystal as relaxed in PBEsol+U, with a U of 4.38 eV on Mo, so the longitudinal modes and the highest frequency are less sure than the rest.", "On a superlattice under 10 Å across the displacements may be off by 5% or more, since it has few of the long waves on which they rest.", "The sums over the modes are given whether or not the crystal survives to each temperature, and leave out anharmonicity, thermal expansion and the spins' part.", "An instability between the calculated wavevectors could be missed, as could a weak one to a uniform strain.", "The Debye temperature is that of a Debye spectrum with the same mean frequency, and can lie far from the usual one, which rests on the sound waves.", "Wavevectors q are in the reciprocal axes of the conventional cell.", "The values leave out spin–orbit coupling.", "The remaining notes are on the crystal's structure and ground state.", "The gap in r²SCAN+U may be too narrow, but a U on Mo or W can also open a gap in a crystal that is really a metal.", "r²SCAN+U can choose the wrong magnetic order, or give one to a crystal that really has none.", "With a U, an order of the d orbitals can distort a crystal far more than it really does."], "caution": "Some of these results are doubtful; see the notes after them.", "values": {"has_imaginary_modes": false, "highest_frequency_cm-1": 796, "optical_frequencies_at_gamma_cm-1": [119, 133, 206, 215, 279, 299, 345, 385, 448, 451, 491, 507, 508, 609, 795], "frequencies_at_zone_boundary_cm-1": {"q = (1, 0, 1/2)": [46, 149, 150, 211, 219, 246, 249, 273, 274, 356, 455, 456, 492, 513, 514, 520, 693, 701], "q = (1, 0, 0)": [61, 61, 76, 124, 207, 224, 266, 283, 315, 366, 371, 433, 446, 491, 509, 520, 749, 781], "q = (1/2, 1/2, 0)": [78, 123, 134, 165, 170, 210, 214, 282, 338, 376, 376, 436, 496, 503, 531, 575, 754, 783], "q = (0, 0, 1/2)": [78, 135, 187, 213, 246, 248, 283, 290, 300, 349, 415, 429, 493, 513, 568, 573, 679, 699], "q = (1/2, 1/2, 1/2)": [78, 107, 138, 168, 252, 267, 269, 300, 301, 341, 415, 440, 518, 531, 557, 579, 635, 696]}, "dispersion_cm-1": {"(ζ, 0, 0)": {"ζ = 0": [0, 0, 0, 123, 133, 215, 266, 299, 329, 346, 385, 448, 454, 491, 508, 609, 726, 795], "ζ = 1/4*": [31, 41, 86, 126, 147, 222, 251, 302, 333, 350, 381, 454, 457, 490, 504, 600, 732, 796], "ζ = 1/2*": [53, 64, 127, 146, 177, 214, 238, 300, 336, 361, 376, 449, 466, 489, 502, 570, 744, 794], "ζ = 3/4*": [61, 74, 107, 131, 201, 215, 256, 289, 327, 369, 371, 439, 456, 490, 505, 534, 749, 786], "ζ = 1": [61, 61, 76, 124, 207, 224, 266, 283, 315, 366, 371, 433, 446, 491, 509, 520, 749, 781]}, "(0, ζ, 0)": {"ζ = 0": [0, 0, 0, 119, 133, 206, 244, 279, 345, 349, 385, 451, 491, 507, 508, 609, 725, 795], "ζ = 1/4*": [31, 43, 88, 118, 148, 218, 230, 281, 347, 350, 383, 447, 490, 507, 514, 596, 741, 789], "ζ = 1/2*": [54, 72, 116, 153, 181, 190, 237, 282, 351, 356, 377, 437, 489, 507, 524, 555, 763, 775], "ζ = 3/4*": [62, 79, 112, 120, 199, 213, 251, 282, 335, 366, 375, 432, 484, 489, 509, 524, 754, 781], "ζ = 1": [61, 61, 76, 124, 207, 224, 266, 283, 315, 366, 371, 433, 446, 491, 509, 520, 749, 781]}, "(0, 0, ζ)": {"ζ = 0": [0, 0, 0, 121, 133, 215, 222, 283, 299, 385, 442, 448, 491, 501, 508, 609, 662, 795], "ζ = 1/8*": [45, 45, 100, 143, 161, 215, 228, 280, 295, 379, 439, 453, 477, 495, 524, 608, 665, 785], "ζ = 1/4": [70, 84, 178, 178, 215, 225, 241, 282, 285, 361, 424, 435, 496, 504, 527, 606, 667, 758], "ζ = 3/8*": [78, 116, 205, 208, 230, 237, 263, 286, 322, 331, 417, 424, 504, 510, 538, 597, 668, 724], "ζ = 1/2": [78, 135, 187, 213, 246, 248, 283, 290, 300, 349, 415, 429, 493, 513, 568, 573, 679, 699]}}, "density_of_states": {"bin_width_cm-1": 40, "percent_of_modes": [0, 4, 7, 6, 7, 8, 9, 8, 6, 2, 7, 5, 11, 6, 3, 1, 2, 3, 4, 2]}, "mean_frequency_cm-1": 363, "mean_frequency_by_element_cm-1": {"Hf": 151, "Mo": 245, "O": 446}, "debye_temperature_of_the_mean_frequency_K": 696, "widest_gap_cm-1": 22, "branch_groups": [{"branches": 16, "range_cm-1": [0, 609], "kinetic_energy_percent": {"O": 63, "Hf": 19, "Mo": 18}}, {"branches": 2, "range_cm-1": [631, 796], "kinetic_energy_percent": {"O": 97}}], "zero_point_energy_meV_per_atom": 67.5, "vibrational_free_energy_meV_per_atom": {"50 K": 67, "100 K": 66, "200 K": 57, "298 K": 42, "600 K": -43, "1000 K": -209}, "vibrational_entropy_J_per_K_mol_atoms": {"50 K": 1.1, "100 K": 4.4, "200 K": 12.0, "298 K": 18.8, "600 K": 33.7, "1000 K": 45.9}, "isochoric_heat_capacity_J_per_K_mol_atoms": {"50 K": 2.6, "100 K": 7.4, "200 K": 14.9, "298 K": 19.0, "600 K": 23.1, "1000 K": 24.2}, "isochoric_specific_heat_at_298_K_J_per_g_K": 0.336, "mean_on_site_force_constant_N_per_m": {"Hf": 325, "Mo": 416, "O": 214}, "rms_displacement_along_one_axis_at_298_K_Å": {"Hf": 0.061, "Mo": 0.054, "O": 0.074}, "rms_displacement_along_one_axis_at_0_K_Å": {"Hf": 0.029, "Mo": 0.03, "O": 0.054}, "rms_displacement_by_axis_at_298_K_Å": {"Hf": {"a": 0.059, "b": 0.071, "c": 0.053}, "Mo": {"a": 0.056, "b": 0.057, "c": 0.049}, "O": {"a": 0.077, "b": 0.079, "c": 0.066}}}, "structure": {"cell": {"a": 6.747, "b": 6.711, "c": 3.216, "beta": 91.38}, "sites": [["Hf", "2a", 0, 0, 0], ["Mo", "2d", 0, 0.5, 0.5], ["O", "4h", 0, 0.1975, 0.5], ["O", "4i", 0.3098, 0, 0.0119]], "relaxed_in": "r²SCAN+U (U = 2.7 eV on Mo)", "starting_structure": "a calculated one from the Alexandria database"}, "ground_state": {"method": "r²SCAN+U", "program": "dft", "energy_above_hull_meV_per_atom": 56, "magnetic_order": "antiferromagnetic"}, "notes_on_the_results": {"notes": ["For the interpolation, each force constant, apart from the dipoles' part, which is summed by Ewald's method, is shared among its pair's periodic images, with weights that fall as the seventh power of their distance, and the shares are then adjusted to meet Born and Huang's conditions of rotational invariance and zero stress. That leaves the modes at the superlattice's own wavevectors as they were calculated.", "The optical frequencies at Γ are without the shift of the longitudinal modes, which takes none above the highest.", "The zone's boundary is listed only where a wave doubles the cell. The softest mode there has 82% of its kinetic energy on Hf and 18% on O, and moves the atoms mostly along b. Hf moves furthest.", "The forces are those of its calculated antiferromagnetic order at 0 K.", "Its d or f orbitals are ordered, and how its modes split depends on which of their states the search found.", "The dispersion's lines are in the reciprocal axes of the conventional cell, and run from Γ up to the wave that doubles the primitive cell. A point with * is interpolated, which is least sure for the lowest branches, and can make a real mode imaginary, or an imaginary one real. At ζ = 0 the longitudinal modes have their shift for that direction. On a superlattice under 10 Å across, a low mode with * can be off by half or more, as one was in our test of HfVGe. The moments make some equivalent directions unlike. Each line is only one of those, and its indices don't say which.", "The remaining notes are on the crystal's structure and ground state.", "The crystal's relaxation began in space group Cmmm with 6 atoms in the primitive cell, and didn't keep that symmetry.", "A U works against bonds between atoms of Mo or W, and favours moments in their place: in our tests with r²SCAN, it removed the pairs of MoO₂'s measured structure, and took the real La₂Mo₂O₇ from 9 to 67 meV per atom above the hull. Here such atoms have moments and lie near enough to bond, so those moments, the structure and any gap may be false, and the crystal may seem more stable than it is."]}, "run_times": {"this_property": ["r²SCAN+U single point, 133 runs (spin-polarised): from 20 s (12 atoms, 192 k-points) to 3.3 min (48 atoms, 48 k-points) on 16 vCPUs (AMD EPYC), summing to 3.0 h.", "PBEsol+U single point, 4 runs (12 atoms, spin-polarised): from 9 s (32 k-points, light settings) to 17 s (70 k-points) on 4 vCPUs (AMD EPYC), summing to 50 s.", "PBEsol+U search for the lowest filling of the orbitals, 2 runs (12 atoms, 18 k-points, spin-polarised, light settings): 5 to 25 s each on 4 vCPUs (AMD EPYC).", "PBEsol+U relaxation, 2 runs (12 atoms, spin-polarised): 18 s (70 k-points, 8 steps) and 22 s (256 k-points, 2 steps) on 16 vCPUs (AMD EPYC).", "PBEsol+U single point with band energies, 3 runs (12 atoms, 256 k-points, spin-polarised): from 16 s (bands at 30 k-points) to 27 s (bands at 213 k-points) on 16 vCPUs (AMD EPYC), summing to 64 s.", "PBEsol+U DFPT permittivity and Born charges with their ground state (12 atoms, 96 k-points, 384-point k-mesh for the field's response in a reduced basis, spin-polarised): 3.8 min on 16 vCPUs (AMD EPYC).", "phonopy, phonon spectrum and thermal properties from given force constants (6 atoms): 3 s on 4 vCPUs (Intel Xeon).", "phonopy, phonon spectrum and thermal properties from given force constants (6 atoms): 14 s on 1 vCPU (Intel Xeon).", "phonopy, phonon density of states from given force constants (6 atoms): 6 s on 1 vCPU (Intel Xeon).", "phonopy, phonon dispersion from given force constants (6 atoms): 1 s on 1 vCPU (Intel Xeon).", "Together these used 49 vCPU-hours."]}}